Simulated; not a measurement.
{"formula": "PbFeBr5", "space_group": "C2/c", "property": "band gap", "method": {"name": "HSE06, without phonons or spin–orbit coupling, but for the values that name the coupling", "program": "dft", "known_error": "In our tests on 44 magnetic insulators of 3d metals, HSE06 missed the measured gap, mostly an edge of absorption, by 0.7 eV on average, and was usually too wide."}, "notes": ["HSE06's band edges were sought on its k-mesh, at points where the ground state's bands lie at or near their edges, and where its own levels pointed to a narrower gap. So a place that symmetry doesn't fix is usually taken from those bands, and is only rough.", "That is with the moments along c, and is only an estimate, since a magnet's band edges may be other states in the two methods.", "Coordinates of k are in the reciprocal axes of the conventional cell.", "The remaining notes are on the crystal's structure and ground state.", "r²SCAN+U+rVV10 can choose the wrong magnetic order, or give one to a crystal that really has none."], "structure": {"cell": {"a": 10.915, "b": 9.904, "c": 10.965, "beta": 119.25}, "sites": [["Pb", "4a", 0, 0, 0], ["Fe", "4e", 0, 0.4233, 0.25], ["Br", "4e", 0, 0.9048, 0.25], ["Br", "8f", 0.0348, 0.2995, 0.4483], ["Br", "8f", 0.1915, 0.4275, 0.8245]], "relaxed_in": "r²SCAN+U+rVV10 (U = 2.5 eV on Fe)", "starting_structure": "a calculated one from the Alexandria database"}, "values": {"band_gap_eV": 1.7, "gap_type": "indirect, but nearly direct", "valence_top_at": "near k = (0, 0.46, 0)", "conduction_bottom_at": "zone-boundary point k = (0, 0, 0.5)", "least_direct_gap_eV": 1.73, "least_direct_gap_at": "near k = (0, 0.46, 0)", "band_gap_with_spin_orbit_eV": 1.6, "sizes_of_the_largest_moments_within_atomic_spheres_μB": {"Fe": 3.92, "Br": 0.13}}, "ground_state": {"method": "r²SCAN+U+rVV10", "program": "dft", "energy_above_hull_meV_per_atom": 104, "band_gap_eV": 1.15, "band_gap_with_spin_orbit_eV": 1.06, "magnetic_order": "antiferromagnetic"}, "notes_on_the_results": {"notes": ["The gap with spin–orbit coupling is HSE06's, less the 0.10 eV that the coupling takes from the gap in r²SCAN+U+rVV10 on this structure."]}, "run_times": {"this_property": ["HSE06 single point with band energies (14 atoms, 18 k-points, bands at 7 k-points, spin-polarised): 75 s on 16 vCPUs (Intel Xeon)."]}}